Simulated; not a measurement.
{"what": "Modifying a surface, as before an etch: added HCl, on hydroxylated MgO(111), with 13.1 bridging OH per nm²", "coverage": "2 HCl molecules in the cell, which is 2.2 per nm², or 1/6 for each (1×1) cell of the unreconstructed face", "series": "The coverage changes, through 1, 2, 4, 6 and 8 in the cell.", "method": "Plane-wave PAW DFT in our DFT code, with a smooth cutoff centred on 570 eV, a Γ-centred 2×2 mesh, a dipole correction, and Gaussian smearing of 0.02 eV, extrapolated to zero. Slabs and gases were relaxed in r²SCAN+rVV10. RPBE, rev-vdW-DF2 and HSE06 are single points on the r²SCAN+rVV10 structures and lattice, and of those only rev-vdW-DF2 has dispersion. The cell keeps the untreated lattice, so a modified layer can be strained. Energies have no zero-point, thermal or spin–orbit terms, and none is a barrier. Each slab's energy had a search for lower electronic states, spin-polarised ones included (a lighter one in HSE06). Each gas is the lowest of a few shapes, in each functional's own lowest spin, which needn't be the measured ground state.", "starting_surface": "Mg₃₆H₂₄O₄₈, over 91.5 Å². The slab was cut from the bulk crystal, with 3 layers of Mg, of which the lowest is held. Both its outer planes are of OH.", "search": "Basin hopping with short anneals, on the learned potentials PET-MAD-XS and PET-MAD-S (1.6), which have no spin, tried 5,332 structures, with the added atoms on the surface, in its bonds and beneath it. The lowest structures at a lower coverage (repeated at other sites) and with other added elements were also tried here, first on a learned potential. The surface's own atoms could move, but none was added or lost. A structure didn't count if a molecule had come off (but for a hydride that hydrogen bonds hold), if two like added atoms had bonded, if one lay among the held atoms, or if it stood over 6 Å above the starting top. DFT calculated 16 of them and relaxed 15, with PET-MAD-S choosing the optimiser's steps. The lowest in this cell needn't be the real surface's form, nor one that it can reach.", "known_errors": "This surface's values haven't been checked against measurements. On elemental metals, r²SCAN+rVV10 overbound 14 measured adatoms by a mean 12% of their bonds (0.41 eV), and RPBE erred by 5%. Against nine measured enthalpies of reactions among main-group gases, the bare electronic energies were off by a mean 2% (0.16 eV) in r²SCAN+rVV10, 8% in RPBE, 5% in rev-vdW-DF2 and 2% in HSE06. Against four of tungsten's fluorides, which also lack spin–orbit coupling, r²SCAN+rVV10 overbound by a mean 7% (0.9 eV). Removal energies haven't been checked against measurements, and aren't etch rates. They can jump by several eV between coverages, with how well the hole heals. Of about 1,600 whose remaining atoms another calculation also reached, a fifth were over 10% lower with the rest in its lowest known form. RPBE's removal energies can be far below the others'. In one test each on Si, TiN and HfO₂, relaxing the slabs in RPBE at its own volume raised them by 1, 5 and 19% (up to 0.65 eV), which closed under a fifth of that difference. A second search, twice as hard and from another seed, ended over 0.05 eV a cell above or below the first in 3 of 78 plain overlayers, and in 33 of 76 rebuilt layers. Those 33 differed by a median 3% of the mean reaction energy (0.04 eV), and four by over 10%. On the same structures and one k-point, VASP differed from our DFT code by a mean 0.7% in both 173 reaction energies (0.01 eV) and 100 removal energies (0.03 eV).", "lowest_structure_in_r²SCAN+rVV10": "The added atoms lie on the surface, and break none of its back bonds. Still whole: 1 of the 2 HCl. Formed, and still on the surface: 1 H₂O (1 bonded to an atom of the surface).", "reaction_energies_eV (negative is downhill)": [{"reaction": "HCl(g) → HCl(surface, split or whole)", "mean_from_the_starting_surface": {"r²SCAN+rVV10": -0.91, "RPBE": -0.53, "rev-vdW-DF2": -0.86, "HSE06": -0.73}, "methods_on_its_sign": "they agree", "mean_from_1_to_2_in_the_cell": {"r²SCAN+rVV10": -0.73, "RPBE": -0.39, "rev-vdW-DF2": -0.69, "HSE06": -0.53}}], "taking_off_an_atom": {"about": "The energy to take one atom of the surface into the gas, alone or with ligands from within 5 Å. PET-MAD-S ranked up to 12 unlike atoms that have enough within that reach, mostly with only their own and the nearest others, and DFT relaxed what the easiest of those left behind. That had no further search, so each value is an upper bound on its reaction's energy in this cell. A lone atom was taken from a modified site. Bonds and moves are net changes, since a like atom can drop into the hole. Only these products were tried.", "from_this_surface": [{"leaves_as": "H₂O(g)", "its_unpaired_electrons_in_r²SCAN+rVV10": 0, "energy_eV": {"r²SCAN+rVV10": 0.92, "RPBE": 0.56, "rev-vdW-DF2": 0.87, "HSE06": 0.71}, "methods_on_the_sign": "they agree", "bonds_cut": {"Mg–O": 3}, "net_bonds_gained_by_the_rest": {"Mg–Cl": 3}, "its_ligands": "It had 2 of its 2 ligands already.", "atoms_tried": 10, "largest_move_of_the_rest_Å": 2.3}, {"leaves_as": "MgCl₂(g)", "its_unpaired_electrons_in_r²SCAN+rVV10": 0, "energy_eV": {"r²SCAN+rVV10": 5.04, "RPBE": 3.56, "rev-vdW-DF2": 4.57, "HSE06": 4.44}, "methods_on_the_sign": "they agree", "bonds_cut": {"Mg–O": 6, "Cl–H": 1}, "net_bonds_gained_by_the_rest": {"O–H": 1}, "its_ligands": "It had none of its 2 ligands, and took 2 from other atoms.", "atoms_tried": 1, "largest_move_of_the_rest_Å": 3.27}]}, "the_modified_layer": {"about": "All in r²SCAN+rVV10, as means over each group. For the surface's own atoms, two numbers are the values before and after the modification. Bonds are judged by distance. A back bond joins two of the starting surface's atoms, other than H and terminal groups, and counts as broken once it's 25% longer or another atom has gone into it. ICOHP (more negative for a stronger covalent bond, and not a bond energy) and the bond order ICOBI come from our DFT code's own, still provisional projection, and compare only between bonds of the same elements. Bader's charges are left out where their basins are in doubt. Löwdin's depend on the projection, and show only trends. An H on an anion can lie near enough to Mg to count as bonded to it, here and in the removals, which is only a contact.", "added_atoms": [{"atoms": "1 Cl, held by hydrogen bonds alone", "Bader_charge_e": -0.69, "Löwdin_charge_e": -0.49}, {"atoms": "1 Cl, bonded to 1 H", "height_over_those_Å": 0.05, "Bader_charge_e": -0.53, "Löwdin_charge_e": -0.33, "Cl–H": {"length_Å": 1.407, "ICOHP_eV": -5.98, "ICOBI": 0.66}}, {"atoms": "1 H, bonded to 1 Cl", "height_over_those_Å": -0.05, "Bader_charge_e": 0.41, "Löwdin_charge_e": 0.22, "H–Cl": {"length_Å": 1.407, "ICOHP_eV": -5.98, "ICOBI": 0.66}}, {"atoms": "1 H, bonded to 1 O", "height_over_those_Å": 0.35, "Bader_charge_e": 0.63, "Löwdin_charge_e": 0.39, "H–O": {"length_Å": 0.981, "ICOHP_eV": -9.12, "ICOBI": 0.74}}], "lowest_and_highest_added_atom_over_the_starting_top_Å": [-0.35, 2.05], "mean_distance_to_the_nearest_like_added_atom_Å": {"Cl": 3.19, "H": 2.79}, "the_surface's_atoms": [{"atoms": "1 O, bonded to 1 H of the added atoms", "rise_Å": 0.25, "Bader_charge_e": [-1.43, -1.37], "change_of_Löwdin_charge_e": 0.28, "back_bonds_an_atom": {"before": 3.0, "kept": 3.0}, "kept_back_bonds": {"to": "Mg", "length_Å": [2.015, 2.253], "ICOHP_eV": [-1.52, -0.82], "ICOBI": [0.138, 0.073]}}], "broken_back_bonds_in_the_cell": 0, "held_by_hydrogen_bonds_alone": {"Cl⁻": 1, "HCl": 1}}, "levels_eV": {"about": "The edges are the highest filled and lowest empty levels on the mesh, from the vacuum over the top face. The whole slab's are often states of its untreated back, so the upper half's take only levels with a third or more of their weight above about the starting slab's middle, and can jump by 1 eV or more as a level crosses that share. They are a thin slab's, which may be surface states, and aren't the bulk's ionisation energy or electron affinity.", "edges": {"r²SCAN+rVV10": {"before": {"whole_slab": [-3.83, -0.58], "upper_half": [-3.83, -0.58]}, "after": {"whole_slab": [-6.45, -3.18], "upper_half": [-6.45, -1.74]}}, "HSE06": {"before": {"whole_slab": [-4.51, -0.66], "upper_half": [-4.51, -0.66]}, "after": {"whole_slab": [-7.2, -3.33], "upper_half": [-7.2, -1.75]}}}, "rise_of_the_vacuum_level_over_the_held_atoms'_potential": {"r²SCAN+rVV10": 2.63, "RPBE": 2.58, "rev-vdW-DF2": 2.54, "HSE06": 2.69}}, "other_structures": {"others_that_r²SCAN+rVV10_relaxed_to_within_0.01_to_0.2_eV_a_cell": 5, "some_with_other_sites_or_bonds (which needn't be the next lowest)": [{"r²SCAN+rVV10_energy_above_this_one_eV_a_cell": 0.14, "added_atoms": "2 Cl bonded to 1 Mg; 2 H bonded to 1 O. Broken bonds of the surface's own: 4."}]}, "structure": {"about": "Relaxed in r²SCAN+rVV10, in Cartesian Å, and without its 60 deepest atoms.", "cell": [[10.276, 0.0, 0.0], [-5.138, 8.899, 0.0], [0.0, 0.0, 28.0]], "added": ["Cl 1.10 5.83 12.95", "H 2.40 5.29 12.90", "Cl 4.06 4.67 12.68", "H 2.74 6.75 10.54"], "others": ["H 3.67 5.57 11.01", "H 3.44 0.01 10.91", "H 5.95 1.52 10.90", "H -1.70 3.02 10.90", "H -1.69 5.89 10.90", "H 0.90 1.54 10.90", "H 5.96 7.37 10.90", "H 8.63 0.09 10.89", "H 0.72 7.24 10.89", "H 5.81 4.44 10.88", "H 3.50 3.15 10.87", "H 0.87 4.59 10.87", "O 3.36 6.07 10.19", "O 0.93 7.37 9.96", "O -1.69 8.89 9.95", "O 5.99 1.49 9.95", "O 3.43 8.87 9.95", "O 8.55 2.96 9.95", "O 0.85 1.47 9.95", "O -1.69 5.93 9.95", "O 5.99 7.41 9.94", "O 5.93 4.48 9.93", "O 3.43 3.02 9.92", "O 0.86 4.46 9.92", "Mg 6.84 0.01 8.91", "Mg -3.41 5.93 8.91", "Mg -3.41 8.90 8.91", "Mg 6.84 2.98 8.91", "Mg 1.71 2.96 8.91", "Mg 4.27 1.49 8.91", "Mg 9.42 1.49 8.90", "Mg -0.85 7.42 8.89", "Mg -0.86 4.44 8.89", "Mg 4.33 7.45 8.84", "Mg 4.30 4.40 8.79", "Mg 1.65 5.89 8.79", "O 2.58 7.40 7.70", "O 5.11 5.93 7.67", "O 0.01 8.89 7.67", "O 7.71 1.48 7.67", "O -2.57 7.41 7.67", "O 2.57 1.49 7.66", "O 7.70 4.45 7.66", "O 0.00 2.97 7.66", "O 2.58 4.46 7.66", "O 0.00 0.00 7.66", "O 5.14 2.96 7.64", "O -0.01 5.93 7.63"]}, "run_times": ["r²SCAN+rVV10 relaxation of the starting surface in our DFT code, with other functionals' single points (108 atoms): 1,101 s on 16 vCPUs (Intel Xeon).", "r²SCAN+rVV10 relaxations of a gas in our DFT code, with other functionals' single points, 3 runs (2 to 3 atoms): 291 to 998 s each on 8 vCPUs (AMD EPYC, Intel Xeon).", "relaxations with the treatment undone, on the learned potential PET-MAD-S (1.6): 48 s on 16 vCPUs (Intel Xeon).", "HSE06 single points in our DFT code, from r²SCAN+rVV10's states (108 atoms): 706 s on 32 vCPUs (AMD EPYC 9755).", "basin hopping on the learned potentials PET-MAD-XS and PET-MAD-S (1.6), 2 runs (112 atoms): 1,106 to 1,243 s each on 16 vCPUs (Intel Xeon).", "r²SCAN+rVV10 relaxations of a coverage's candidates in our DFT code, with other functionals' single points (112 atoms): 1,691 s on 16 vCPUs (AMD EPYC).", "relaxations with a learned potential, and not DFT, 2 runs (112 atoms): 2 to 3 s each on one shared H100.", "r²SCAN+rVV10 relaxations of the surfaces that products leave behind, in our DFT code, with other functionals' single points, 2 runs (109 atoms): 829 to 837 s each on 16 vCPUs (Intel Xeon, Intel Xeon 6975P-C).", "HSE06 single points in our DFT code, from r²SCAN+rVV10's states (112 atoms): 79 s on one H100."]}